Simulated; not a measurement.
{"formula": "CuAu6Zn3", "space_group": "P2_1/m", "property": "Bader charges", "method": {"name": "r²SCAN, with Bader's analysis of the density", "program": "our DFT code", "known_error": "In our tests on over 100 crystals, our DFT code's and VASP's mean charges of an element differed by 0.01 e in the median, and by about 0.3 e at most, in perchlorates, where our DFT code's match a calculation with all the electrons."}, "notes": ["Sites are numbered by element in the order of the structure's list, and are given only where an element's atoms differ by 0.05 e or more.", "A Bader charge is not an oxidation state: in a salt it's usually smaller, and in an alloy it also counts how the atoms share the space.", "Our own script averages the atoms' charges, and gives any maximum of the density on a bond between two like atoms of a non-metal or metalloid to those atoms.", "Electrons between the atoms, as in an electride, count as an atom's unless the density has a maximum there.", "The values leave out spin–orbit coupling."], "values": {"mean_charges_e": {"Cu": 0.34, "Au": -0.38, "Zn": 0.65}, "charges_of_unlike_sites_e": {"Au1": -0.46, "Au2": -0.33, "Au3": -0.25, "Au4": -0.43, "Au5": -0.41, "Au6": -0.41, "Zn1": 0.65, "Zn2": 0.68, "Zn3": 0.61}, "mean_basin_volumes_Å3": {"Cu": 11.4, "Au": 18.8, "Zn": 11.4}}, "structure": {"cell": {"a": 7.478, "b": 4.593, "c": 9.876, "beta": 110.99}, "sites": [["Cu", "2e", 0.1157, 0.25, 0.0758], ["Au", "2e", 0.1023, 0.25, 0.5764], ["Au", "2e", 0.2891, 0.25, 0.365], ["Au", "2e", 0.5074, 0.25, 0.6671], ["Au", "2e", 0.5158, 0.25, 0.1709], ["Au", "2e", 0.729, 0.25, 0.983], ["Au", "2e", 0.9343, 0.25, 0.7918], ["Zn", "2e", 0.3181, 0.25, 0.8773], ["Zn", "2e", 0.7036, 0.25, 0.4746], ["Zn", "2e", 0.9067, 0.25, 0.2709]], "relaxed_in": "r²SCAN", "starting_structure": "a calculated one from the Alexandria database"}, "ground_state": {"method": "r²SCAN", "program": "our DFT code", "energy_above_hull_meV_per_atom": 17, "magnetic_order": "none"}, "run_times": {"this_property": ["Our DFT code, r²SCAN single point with Bader charges (20 atoms, 280 k-points): 62 s on 16 vCPUs (Intel Xeon)."]}}